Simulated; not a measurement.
{"formula": "Nb5B6", "space_group": "Cmmm", "property": "Raman spectrum", "method": {"name": "harmonic modes at Γ, from force constants by perturbation theory in r²SCAN", "program": "The DFT code, with our own scripts for the modes and their symmetries", "known_error": "In our tests on 8 metals, half of 23 measured Raman lines were met within 2.1%, but three were 13 to 15% off."}, "notes": ["Only a few kinds of bond are examined in naming a mode's motion, so it may also stretch others.", "The lines' areas aren't calculated.", "The k-points can move a metal's low modes far: in our tests a denser mesh raised one by half in one metal, and made a large imaginary one real in another."], "caution": "Some of these results are doubtful; see the notes after them.", "values": {"lines_allowed_by_symmetry": 15, "strongest_line_cm-1": null, "strongest_line_percent_of_area": null, "strongest_line_efficiency_1e-9_per_cm_per_sr": null, "total_efficiency_1e-9_per_cm_per_sr": null, "lines": [{"frequency_cm-1": 147, "symmetry": "B1g", "kinetic_energy_and_motion": "Nb 94%"}, {"frequency_cm-1": 157, "symmetry": "B3g", "kinetic_energy_and_motion": "Nb 94%"}, {"frequency_cm-1": 211, "symmetry": "Ag", "kinetic_energy_and_motion": "Nb 98%"}, {"frequency_cm-1": 217, "symmetry": "B1g", "kinetic_energy_and_motion": "Nb 97%"}, {"frequency_cm-1": 225, "symmetry": "B3g", "kinetic_energy_and_motion": "Nb 98%"}, {"frequency_cm-1": 278, "symmetry": "Ag", "kinetic_energy_and_motion": "Nb 99%"}, {"frequency_cm-1": 495, "symmetry": "B1g", "kinetic_energy_and_motion": "B 95%"}, {"frequency_cm-1": 543, "symmetry": "B3g", "kinetic_energy_and_motion": "B 94%"}, {"frequency_cm-1": 545, "symmetry": "Ag", "kinetic_energy_and_motion": "B 99%"}, {"frequency_cm-1": 561, "symmetry": "B3g", "kinetic_energy_and_motion": "B 99%"}, {"frequency_cm-1": 568, "symmetry": "B3g", "kinetic_energy_and_motion": "B 99%"}, {"frequency_cm-1": 580, "symmetry": "Ag", "kinetic_energy_and_motion": "B 99%; stretches B–B"}, {"frequency_cm-1": 604, "symmetry": "B1g", "kinetic_energy_and_motion": "B 97%; stretches B–B"}, {"frequency_cm-1": 690, "symmetry": "B1g", "kinetic_energy_and_motion": "B 99%; stretches B–B"}, {"frequency_cm-1": 750, "symmetry": "Ag", "kinetic_energy_and_motion": "B 100%; stretches B–B"}], "optical_modes_by_where_symmetry_allows_them": {"Raman": "5Ag + 5B1g + 5B3g", "infrared": "5B1u + 5B2u + 5B3u"}}, "structure": {"cell": {"a": 3.154, "b": 22.802, "c": 3.305}, "sites": [["Nb", "2a", 0, 0, 0], ["Nb", "4i", 0, 0.3858, 0], ["Nb", "4j", 0, 0.1943, 0.5], ["B", "4i", 0, 0.2726, 0], ["B", "4j", 0, 0.0817, 0.5], ["B", "4j", 0, 0.4604, 0.5]], "relaxed_in": "r²SCAN", "starting_structure": "a calculated one from the Materials Project"}, "ground_state": {"method": "r²SCAN", "program": "dft", "energy_above_hull_meV_per_atom": 0, "magnetic_order": "none"}, "notes_on_the_results": {"notes": ["In r²SCAN the crystal has no gap, so any laser would be in resonance.", "A separate calculation of its harmonic spectrum, by frozen waves, found no imaginary mode at its own wavevectors."]}, "run_times": {"this_property": ["r²SCAN DFPT Γ-point phonons with their ground state (11 atoms, 880 k-points): 13 min on 16 vCPUs (AMD EPYC)."]}}